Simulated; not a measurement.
{"formula": "K2MgWO2(PO4)2", "space_group": "P4_12_12", "property": "effective masses", "method": {"name": "r²SCAN without spin–orbit coupling or phonons, as the bare bands' conductivity masses, averaged over each edge's carriers at 300 K", "program": "The DFT code and BoltzTraP2 26.3.1"}, "notes": ["A carrier's mass is the harmonic mean over directions.", "The distance to the next band is the least at one k-point, among the states within 0.1 eV of the edge.", "A density-of-states mass gives the effective density of states at 300 K, and can lie under the conductivity mass where a band isn't parabolic.", "Spin–orbit coupling on its heavy atoms can change the masses markedly.", "Coordinates of k are in the reciprocal axes of the conventional cell.", "The remaining notes are on the crystal's structure and ground state.", "In a wide-gap oxide of Ti, V, Nb, Ta, Mo or W, the gap in r²SCAN is typically 0 to 15% below the measured edge of absorption, by our tests."], "caution": "Some of these results are doubtful; see the notes after them.", "structure": {"cell": {"a": 9.192, "c": 10.761}, "sites": [["K", "8b", 0.0009, 0.2869, 0.0427], ["Mg", "4a", 0.3632, 0.3632, 0], ["W", "4a", 0.8879, 0.8879, 0], ["P", "8b", 0.1708, 0.3235, 0.747], ["O", "8b", 0.0023, 0.9549, 0.1183], ["O", "8b", 0.0085, 0.3142, 0.7674], ["O", "8b", 0.0132, 0.7166, 0.9728], ["O", "8b", 0.2206, 0.2421, 0.6281], ["O", "8b", 0.2356, 0.7565, 0.1071]], "relaxed_in": "r²SCAN", "starting_structure": "a calculated one from the Materials Cloud three-dimensional crystals database, as copied in the data set Massive Atomic Diversity"}, "values": {"electron_mass_mₑ": 16, "electron_masses_by_direction_mₑ": {"in the ab plane": 19, "along c": 12}, "electron_density_of_states_mass_mₑ": 13, "effective_density_of_conduction_states_at_300_K_per_cm3": 1.2e+21, "conduction_bottom_at": "Γ", "distance_to_the_next_conduction_band_eV": 0.0, "hole_mass_mₑ": 26, "hole_masses_by_direction_mₑ": {"in the ab plane": 26, "along c": 27}, "hole_density_of_states_mass_mₑ": 14, "effective_density_of_valence_states_at_300_K_per_cm3": 1.4e+21, "valence_top_at": "Γ", "distance_to_the_next_valence_band_eV": 0.0}, "ground_state": {"method": "r²SCAN", "program": "dft", "energy_above_hull_meV_per_atom": 0, "magnetic_order": "none"}, "notes_on_the_results": {"notes": ["With spin–orbit coupling the conduction bottom is at a point near k = (0.33, 0, 0), so the electrons' masses may differ from these."], "on_the_method": {"known_error": "We have no test on bands as narrow as its electrons' and holes', whose masses depend strongly on the functional, and whose real carriers often hop as small polarons."}}, "run_times": {"this_property": ["r²SCAN single point with band energies, 6 runs (64 atoms, 3×3×3 k-mesh): from 10 s (bands at 1 k-point) to 13 min (bands at 320 k-points) on 16 vCPUs, summing to 21 min.", "BoltzTraP2, band interpolation and Boltzmann transport (64 atoms, 22 bands, 83 irreducible k-points): 5 s on 4 vCPUs (AMD EPYC).", "Together these used 5.6 vCPU-hours."]}}